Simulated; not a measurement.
{"formula": "Pb3SnTe4", "space_group": "Pmn2_1", "property": "band gap under pressure", "method": {"name": "r²SCAN+rVV10, from cells of slightly less and more volume with the shape and atoms relaxed, at 0 K", "program": "dft", "known_error": "In our tests of r²SCAN on nine mostly stiff crystals without moments, the gap's dE/d ln V was on average 1.0 eV from the measured one and its dE/dP 7 meV per GPa, though a soft crystal's error per GPa can be many times that."}, "notes": ["The remaining notes are on the crystal's structure and ground state.", "The ground state's two gaps alone don't show whether spin–orbit coupling has inverted the bands.", "Without spin–orbit coupling, the gap in r²SCAN+rVV10 of a compound of Pb, Bi or Po can be far wider than the real one, as it is in PbTe and Bi₂Te₃.", "With spin–orbit coupling a gap in r²SCAN+rVV10 is usually too narrow, unless the bands are inverted, so it needn't be nearer the real one than the gap without."], "caution": "Some of these results are doubtful; see the notes after them.", "structure": {"cell": {"a": 8.939, "b": 10.896, "c": 6.515}, "sites": [["Pb", "2a", 0, 0.1804, 0], ["Pb", "4b", 0.2262, 0.6602, 0.0023], ["Sn", "2a", 0, 0.8448, 0.514], ["Te", "2a", 0, 0.1789, 0.4941], ["Te", "2a", 0, 0.8781, 0.9784], ["Te", "4b", 0.2256, 0.6465, 0.493]], "relaxed_in": "r²SCAN+rVV10", "starting_structure": "a calculated one from the Alexandria database"}, "values": {"gap_slope_with_pressure_meV_per_GPa": null, "gap_slope_with_log_volume_eV": null, "least_direct_gap_slope_with_log_volume_eV": 1.06, "hydrostatic_bulk_modulus_GPa": 19.1}, "ground_state": {"method": "r²SCAN+rVV10", "program": "dft", "energy_above_hull_meV_per_atom": 155, "band_gap_eV": 0.85, "band_gap_with_spin_orbit_eV": 0.58, "magnetic_order": "none"}, "notes_on_the_results": {"notes": ["With 2% less and more volume (steps of 0.02 in ln V), and the shape and atoms relaxed, the pressure changes by +0.40 and −0.37 GPa, which is a bulk modulus of 19.1 GPa. Each 1% of volume changes a by 0.52%, b by 0.24% and c by 0.24%.", "The r²SCAN+rVV10 gap changes by +12 meV when squeezed and by −2 meV when stretched. Those make no single slope. The squeezed side alone gives a dE/d ln V of −0.59 eV and the stretched side −0.09, and neither counts as a result.", "The least direct gap changes by −21 meV when squeezed and by +22 meV when stretched, so its dE/d ln V is 1.06 eV and its dE/dP is −55.3 meV per GPa.", "A small strain leads to a lower energy, so the structure may be unstable, and these results are for it with its symmetry kept.", "Spin–orbit coupling may invert the bands, and these values, which leave it out, could then be far off.", "The remaining notes are on the crystal's structure and ground state.", "Another structure of this formula, one from the Materials Project in space group P4/mmm, lies 151 meV per atom below the crystal."]}, "run_times": {"this_property": ["r²SCAN+rVV10 relaxation in a fixed cell, 8 runs (16 atoms, 72 k-points): from 39 s (3 steps) to 1.7 min (7 steps) on 16 vCPUs (AMD EPYC), summing to 8.2 min.", "r²SCAN+rVV10 single point with band energies, 3 runs (16 atoms, 54 k-points, bands at 38 k-points): 27 to 42 s each on 16 vCPUs (AMD EPYC), summing to 96 s.", "Together these used 2.6 vCPU-hours."]}}